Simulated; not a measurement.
{"formula": "CsYNiCl6", "space_group": "P312", "property": "magnetic ground state among collinear orders", "method": {"name": "r²SCAN+U+rVV10 (U = 2.4 eV on Ni)", "program": "dft", "known_error": "On oxides and halides with a U in our tests, it told rightly whether a magnet has a net moment or is an antiferromagnet in 158 of 184, missed measured ordered moments by 0.3 μB on average, and gave an order to 10 of 11 that really have none. Its competing phases and elements may have used any of our builds. Put on one zero, their energies agreed within 0.13 meV per atom in nine of ten, but about one magnetic run in fifty ended in another state."}, "notes": ["The moments are spins alone, and a site's is that within a sphere whose radius is about 0.4 of its atom's shortest bond.", "In our tests on five chlorides and bromides, the gap in r²SCAN with a U was up to 1.5 eV too narrow."], "caution": "Some of these results are doubtful; see the notes after them.", "values": {"magnetic_order": "ferromagnetic", "kind_of_order_is_decided_in_this_method": false, "net_moment_μB_per_formula_unit": 2.0, "magnetisation_T": 0.081, "site_moments_μB": {"Ni": 1.69, "Cl": 0.04}}, "structure": {"cell": {"a": 6.542, "c": 7.764}, "sites": [["Cs", "1a", 0, 0, 0], ["Y", "1d", "1/3", "2/3", 0.5], ["Ni", "1f", "2/3", "1/3", 0.5], ["Cl", "6l", 0.3777, 0.0241, 0.3148]], "relaxed_in": "r²SCAN+U+rVV10 (U = 2.4 eV on Ni)", "starting_structure": "a calculated one from the Alexandria database"}, "ground_state": {"method": "r²SCAN+U+rVV10", "program": "dft", "energy_above_hull_meV_per_atom": 62}, "notes_on_the_results": {"notes": ["The lowest orders that were compared lie within 1 meV per magnetic atom of each other, so in this method the crystal would order only below about 10 K, if at all, unless other pairs of spins couple more strongly.", "The magnetic order is undecided, since the lowest states are too close to rank with confidence. One of them has opposed spins and no net moment, and the values are for another.", "This is the lowest state found from five collinear starts. With the full k-points, and relaxed only where that promised a gain, the best other state, in which the share of Ni–Ni pairs that are opposed is none at 6.54 Å and all at 7.76 Å, lies within 0.1 meV per Ni of it."]}}